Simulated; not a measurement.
{"formula": "Ni2PtZn", "space_group": "I4/mmm", "property": "Bader charges", "method": {"name": "r²SCAN, with Bader's analysis of the density", "program": "our DFT code", "known_error": "In our tests on over 100 crystals, our DFT code's and VASP's mean charges of an element differed by 0.01 e in the median, and by about 0.3 e at most, in perchlorates, where our DFT code's match a calculation with all the electrons."}, "notes": ["A Bader charge is not an oxidation state: in a salt it's usually smaller, and in an alloy it also counts how the atoms share the space.", "Our own script averages the atoms' charges, and gives any maximum of the density on a bond between two like atoms of a non-metal or metalloid to those atoms.", "Electrons between the atoms, as in an electride, count as an atom's unless the density has a maximum there.", "The values leave out spin–orbit coupling.", "The remaining notes are on the crystal's structure and ground state.", "r²SCAN can give a metal moments that are too large, or that the real one lacks, and can choose the wrong order."], "values": {"mean_charges_e": {"Ni": 0.14, "Pt": -0.77, "Zn": 0.5}, "mean_basin_volumes_Å3": {"Ni": 10.9, "Pt": 17.6, "Zn": 10.3}}, "structure": {"cell": {"a": 3.697, "c": 7.262}, "sites": [["Ni", "4d", 0, 0.5, 0.25], ["Pt", "2a", 0, 0, 0], ["Zn", "2b", 0, 0, 0.5]], "relaxed_in": "r²SCAN", "starting_structure": "a calculated one from the Open Quantum Materials Database"}, "ground_state": {"method": "r²SCAN", "program": "our DFT code", "energy_above_hull_meV_per_atom": 100, "magnetic_order": "ferromagnetic"}, "run_times": {"this_property": ["Our DFT code, r²SCAN single point with Bader charges (4 atoms, 4,800 k-points, spin-polarised): 2.4 min on 4 vCPUs (Intel Xeon)."]}}